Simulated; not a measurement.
{"material": "amorphous Ta₀.₆La₀.₄O₂.₁ on GaN", "family": "amorphous insulators on GaN and silicon carbide", "design": {"channel": "GaN", "host": "Ta", "guest": "La", "share": 0.4, "nitrogen": 0}, "what": "one cell of amorphous Ta₀.₆La₀.₄O₂.₁", "formula": "La12Ta18O63", "method": "Quenched from the melt with the learned potential PET-MAD, which also gave the vibrations, and relaxed with its cell in r²SCAN (our DFT code). The gap with vibrations is from one snapshot, so its difference from the gap at rest is noisy. A gap is at Γ. It passes over one filled level for every 20 anions, and up to as many empty ones that are spread over fewer than ten atoms. The optical permittivity is from r²SCAN in VASP.", "check_against_measurements": {"summary": "Barriers for holes were compared with 18 photoemission values from three groups, mostly of simple oxides on GaN. A change of insulator within one group's values was 0.63 eV off, against 1.03 eV for predicting no change, but among the metal oxides alone it was hardly better than predicting no change. Barriers for electrons failed the same check (1.6 eV off, no better than no change), and oxynitrides, the interface's own dipole and the other properties are unchecked.", "properties": {"barrier for holes": {"bar": "missed, with an error in a change of 0.63 eV, where 0.5 was allowed and predicting no change gives 1.03", "least_change_taken_as_resolved": "0.65 eV"}}, "failed": {"barrier for electrons": "an error in a change of 1.63 eV, against a bar of 0.50 and 1.60 for predicting no change"}}, "known_limit": "Against 12 measured cases on GaN and SiC, ten of this method's conduction edges were within about 0.8 eV, as often high as low. MgO's was about 3 eV too low, and that of an oxide of Al and Ti 1.5 eV too high. So a change in the barrier for electrons between insulators was no better than predicting none.", "caveats": ["By our own rule, a cell is partly crystallised if its cations' strongest Bragg peak is over half a perfect crystal's. Glassy ones have 0.15 to 0.4 of it, and some lie between.", "The hybrid's gaps of these glasses can miss those of real films by about 2 eV either way. Silica's is 9.9 eV against a measured 8.9 (Afanas'ev and Stesmans, 2000), and MgO's barriers on GaN are 2.3 eV for holes and 0.1 for electrons, against a measured 1.2 and 2.8 (Supardan and colleagues, 2019)."], "quench_ps": 13.8, "partly_crystallised": false, "density_g_cm3": 7.486, "optical_permittivity_zz": 4.256, "gap_ev": {"r2scan": 4.29, "hse06": 5.386, "dielectric_dependent_pbe0": 6.014, "dielectric_dependent_pbe0_with_vibrations": 5.547}, "cations": {"La": {"anions_around": 7.583, "median_bond_angstrom": 2.51}, "Ta": {"anions_around": 5.889, "median_bond_angstrom": 1.968}}, "largest_force_left_ev_angstrom": 0.059, "structure_from_learned_potential": {"lattice_angstrom": [[11.022, 0.0, 0.0], [0.0, 11.022, 0.0], [0.0, 0.0, 11.022]], "sites_fractional": [["O", 0.2951, 0.9756, 0.0623], ["La", 0.0323, 0.6539, 0.6308], ["O", 0.8151, 0.2682, 0.6184], ["Ta", 0.705, 0.2982, 0.0919], ["O", 0.9546, 0.575, 0.4439], ["O", 0.1885, 0.9017, 0.8265], ["O", 0.2122, 0.5945, 0.5276], ["Ta", 0.8612, 0.4754, 0.3514], ["La", 0.5925, 0.5903, 0.9791], ["Ta", 0.4714, 0.7296, 0.69], ["O", 0.3338, 0.792, 0.6068], ["O", 0.5236, 0.614, 0.5775], ["O", 0.1725, 0.3077, 0.593], ["La", 0.3686, 0.7756, 0.17], ["O", 0.5964, 0.1746, 0.1438], ["O", 0.9578, 0.2985, 0.4425], ["O", 0.5961, 0.2515, 0.493], ["Ta", 0.2662, 0.7263, 0.4445], ["O", 0.9041, 0.1513, 0.2547], ["Ta", 0.2662, 0.5629, 0.914], ["O", 0.8112, 0.9619, 0.117], ["O", 0.305, 0.4065, 0.8661], ["O", 0.4267, 0.6988, 0.3837], ["O", 0.7384, 0.935, 0.8646], ["O", 0.4102, 0.1524, 0.293], ["Ta", 0.0085, 0.2937, 0.6122], ["O", 0.9693, 0.7822, 0.2606], ["O", 0.9597, 0.3039, 0.8191], ["Ta", 0.9305, 0.0744, 0.1041], ["O", 0.7071, 0.4799, 0.4465], ["La", 0.221, 0.0213, 0.6569], ["La", 0.367, 0.3146, 0.496], ["Ta", 0.4475, 0.0151, 0.3931], ["O", 0.8984, 0.6135, 0.8292], ["O", 0.5871, 0.8492, 0.6208], ["O", 0.5381, 0.8015, 0.0333], ["O", 0.1111, 0.8339, 0.473], ["Ta", 0.8287, 0.7766, 0.8658], ["O", 0.3205, 0.9039, 0.3767], ["La", 0.4469, 0.2454, 0.8508], ["O", 0.4799, 0.3637, 0.6725], ["O", 0.411, 0.6322, 0.8232], ["La", 0.7499, 0.7897, 0.2245], ["O", 0.44, 0.8889, 0.7956], ["O", 0.9979, 0.4094, 0.2515], ["Ta", 0.6452, 0.3253, 0.638], ["O", 0.4653, 0.4543, 0.3632], ["O", 0.2084, 0.681, 0.2855], ["O", 0.6981, 0.7364, 0.4292], ["Ta", 0.4397, 0.0867, 0.1202], ["O", 0.0194, 0.1272, 0.6598], ["O", 0.1836, 0.7493, 0.0342], ["O", 0.6149, 0.9821, 0.4193], ["O", 0.8198, 0.1896, 0.0132], ["Ta", 0.0734, 0.2501, 0.297], ["O", 0.7695, 0.0262, 0.6006], ["Ta", 0.572, 0.5892, 0.3973], ["O", 0.6426, 0.2129, 0.7665], ["O", 0.8396, 0.7925, 0.6697], ["O", 0.9726, 0.8368, 0.9196], ["O", 0.3506, 0.2251, 0.0592], ["Ta", 0.8563, 0.4501, 0.8151], ["O", 0.0324, 0.0623, 0.9517], ["O", 0.8684, 0.935, 0.4077], ["O", 0.0934, 0.0871, 0.3775], ["O", 0.1733, 0.4781, 0.0437], ["La", 0.7677, 0.1475, 0.4207], ["O", 0.1482, 0.6094, 0.8084], ["O", 0.0865, 0.2109, 0.1326], ["La", 0.1441, 0.2641, 0.9366], ["O", 0.2244, 0.3222, 0.3224], ["La", 0.8408, 0.1095, 0.7844], ["La", 0.3695, 0.4071, 0.174], ["O", 0.4909, 0.9504, 0.2157], ["O", 0.561, 0.3826, 0.0369], ["Ta", 0.568, 0.896, 0.8995], ["O", 0.3884, 0.5865, 0.0589], ["O", 0.0607, 0.9635, 0.1661], ["O", 0.8358, 0.5834, 0.2278], ["O", 0.5202, 0.0532, 0.9634], ["O", 0.7522, 0.3449, 0.2431], ["Ta", 0.1447, 0.9111, 0.983], ["O", 0.3872, 0.0937, 0.5343], ["O", 0.592, 0.6287, 0.2303], ["O", 0.2695, 0.1542, 0.8033], ["Ta", 0.0263, 0.9193, 0.3456], ["Ta", 0.7347, 0.8658, 0.5488], ["La", 0.0474, 0.6114, 0.1611], ["O", 0.6282, 0.7355, 0.8189], ["O", 0.708, 0.4661, 0.7369], ["O", 0.7889, 0.4263, 0.9732], ["O", 0.9627, 0.4588, 0.6628], ["O", 0.7729, 0.7145, 0.0123]]}, "structure_after_r2scan": {"lattice_angstrom": [[10.602, -0.173, -0.71], [-0.173, 11.463, 0.255], [-0.71, 0.255, 10.882]], "sites_fractional": [["O", 0.2533, 0.0358, 0.0287], ["La", 0.016, 0.6469, 0.6347], ["O", 0.8188, 0.27, 0.5862], ["Ta", 0.7232, 0.2881, 0.0966], ["O", 0.9551, 0.4815, 0.4981], ["O", 0.1524, 0.9264, 0.7999], ["O", 0.2004, 0.6071, 0.5328], ["Ta", 0.8906, 0.4489, 0.3341], ["La", 0.5995, 0.5814, 0.9935], ["Ta", 0.4739, 0.7343, 0.7116], ["O", 0.331, 0.7958, 0.6145], ["O", 0.5032, 0.6287, 0.5809], ["O", 0.1646, 0.2977, 0.5466], ["La", 0.3834, 0.7301, 0.1778], ["O", 0.5985, 0.1833, 0.175], ["O", 0.9494, 0.2769, 0.4095], ["O", 0.584, 0.2705, 0.4504], ["Ta", 0.2493, 0.7461, 0.4453], ["O", 0.8595, 0.1823, 0.2046], ["Ta", 0.255, 0.5367, 0.9005], ["O", 0.7684, 0.9637, 0.0933], ["O", 0.2929, 0.3975, 0.8346], ["O", 0.4248, 0.7827, 0.3963], ["O", 0.7394, 0.9166, 0.8562], ["O", 0.4015, 0.1186, 0.2843], ["Ta", 0.0033, 0.3158, 0.5963], ["O", 0.9856, 0.7931, 0.2466], ["O", 0.9471, 0.2785, 0.8862], ["Ta", 0.9011, 0.0753, 0.0857], ["O", 0.6892, 0.4873, 0.4929], ["La", 0.2141, 0.055, 0.6334], ["La", 0.3151, 0.4428, 0.5271], ["Ta", 0.4235, 0.9709, 0.3817], ["O", 0.911, 0.6105, 0.8319], ["O", 0.5944, 0.8492, 0.6314], ["O", 0.5764, 0.7901, 0.0562], ["O", 0.091, 0.8176, 0.488], ["Ta", 0.8233, 0.7499, 0.8563], ["O", 0.2382, 0.9081, 0.35], ["La", 0.4766, 0.2621, 0.839], ["O", 0.4956, 0.3871, 0.6564], ["O", 0.4197, 0.616, 0.8235], ["La", 0.7607, 0.7846, 0.2338], ["O", 0.4769, 0.8664, 0.827], ["O", 0.0299, 0.4213, 0.2525], ["Ta", 0.6479, 0.3354, 0.6046], ["O", 0.4402, 0.5059, 0.3732], ["O", 0.2114, 0.668, 0.2926], ["O", 0.7188, 0.7363, 0.4498], ["Ta", 0.4183, 0.0856, 0.1107], ["O", 0.033, 0.1752, 0.6947], ["O", 0.1994, 0.7858, 0.0444], ["O", 0.6094, 0.9635, 0.4096], ["O", 0.7607, 0.1792, 0.9794], ["Ta", 0.0966, 0.2515, 0.3028], ["O", 0.7994, 0.026, 0.5807], ["Ta", 0.5828, 0.6062, 0.4327], ["O", 0.6296, 0.2018, 0.7131], ["O", 0.8515, 0.7971, 0.6787], ["O", 0.97, 0.8238, 0.9481], ["O", 0.3641, 0.2419, 0.0614], ["Ta", 0.9046, 0.4337, 0.868], ["O", 0.9938, 0.0565, 0.9426], ["O", 0.8712, 0.9407, 0.3777], ["O", 0.0938, 0.0944, 0.3853], ["O", 0.102, 0.4795, 0.9689], ["La", 0.7513, 0.1456, 0.393], ["O", 0.17, 0.6465, 0.7946], ["O", 0.0823, 0.2129, 0.1402], ["La", 0.1609, 0.2335, 0.927], ["O", 0.2604, 0.3143, 0.3317], ["La", 0.8312, 0.1182, 0.7679], ["La", 0.4595, 0.3362, 0.2522], ["O", 0.4442, 0.9325, 0.1911], ["O", 0.5794, 0.3718, 0.0206], ["Ta", 0.6012, 0.9178, 0.9492], ["O", 0.3698, 0.5609, 0.0502], ["O", 0.034, 0.9894, 0.1701], ["O", 0.8645, 0.5945, 0.2617], ["O", 0.5196, 0.0586, 0.9753], ["O", 0.7374, 0.3675, 0.2594], ["Ta", 0.124, 0.9188, 0.9585], ["O", 0.3917, 0.0342, 0.5233], ["O", 0.5915, 0.6379, 0.2552], ["O", 0.3012, 0.1574, 0.7871], ["Ta", 0.0394, 0.926, 0.3415], ["Ta", 0.7284, 0.8756, 0.5485], ["La", 0.0304, 0.6423, 0.1222], ["O", 0.6509, 0.6915, 0.8147], ["O", 0.757, 0.4171, 0.7563], ["O", 0.8252, 0.4233, 0.0209], ["O", 0.0193, 0.4284, 0.7223], ["O", 0.8002, 0.6892, 0.0248]]}, "run_times": ["r²SCAN and HSE06 on the channel's crystal in our DFT code (4 atoms): 11 s on 16 vCPUs (Intel Xeon).", "melt, quench and vibrations of the glass with PET-MAD, 6 runs (93 atoms): 1,301 to 1,402 s each on 4 vCPUs (AMD EPYC).", "r²SCAN relaxation of the glass in our DFT code, 6 runs (93 atoms): 274 to 782 s each on 16 vCPUs (AMD EPYC, Intel Xeon).", "levels of the glass in our DFT code, once with HSE06 and twice with dielectric-dependent PBE0, 6 runs (93 atoms): 253 to 1,895 s each on 16 vCPUs (AMD EPYC, Intel Xeon).", "melt and quench of the insulator on the channel with PET-MAD, 10 runs (276 atoms): 1,216 to 1,823 s each on 16 vCPUs (AMD EPYC).", "r²SCAN relaxation of the stack in our DFT code, 10 runs (366 atoms): 496 to 936 s each on 16 vCPUs (Intel Xeon)."]}